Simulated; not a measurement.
{"formula": "Fr2NiVS4", "space_group": "Fddd", "property": "magnetic ordering temperature, exchange couplings and magnons", "method": {"name": "r²SCAN+rVV10 fit to collinear orders' energies, with a classical Monte Carlo", "program": "The DFT code and UppASD 6.0.2", "known_error": "On insulators in our tests, it came within a quarter of the measured ordering temperature for 8 of 17, and was mostly too high."}, "notes": ["These values belong to the calculated collinear order, which may well not be the real one, and another order would have others.", "The couplings are from the energies of collinear orders, with the relaxed crystal held. 11 runs were made, in cells of up to 32 atoms. The k-meshes have 20 to 40 points.", "The model leaves out anisotropy, which can hold a collinear order against a small gain.", "The Curie–Weiss temperature is much rougher than an ordering temperature, and can have the wrong sign where couplings compete.", "A coupling's neighbours are the number of such pairs that an atom of its first site has, on average.", "With the same couplings, quantum spins S would have mean-field and Curie–Weiss temperatures (S + 1)/S times as large as these classical ones.", "For Cr, Mn, Fe and Ni, r²SCAN's couplings are about 1.2 to 2.2 times too strong (judging by Alaei et al., arXiv:2504.15764). Classical spins order too low, which partly hides that in the temperature.", "The values leave out spin–orbit coupling.", "The remaining notes are on the crystal's structure and ground state.", "Nearly all the compounds of Fr from which the hull is built are copies of like elements' compounds, so a missing competing phase is likelier than usual.", "r²SCAN's large moments can open a gap in a chalcogenide or pnictide of Fe, Co or Ni that is really a metal, as FeSe is, though a real gap may also be over twice as wide.", "r²SCAN+rVV10 can choose the wrong magnetic order, or give one to a crystal that really has none."], "caution": "Some of these results are doubtful; see the notes after them.", "values": {"neel_temperature_K": null, "mean_field_temperature_K": null, "curie_weiss_temperature_K": -14, "model_keeps_the_order": false, "magnon_bandwidth_meV": null, "mean_spins_with_what_they_induce_μB": {"Ni": 1.0}, "chief_couplings": [{"pair": "Ni–Ni", "distance_Å": 5.41, "neighbours": 2, "spins": "opposed", "J_meV": -0.67}, {"pair": "Ni–Ni", "distance_Å": 7.17, "neighbours": 4, "spins": "25% opposed", "J_meV": -0.05}, {"pair": "Ni–Ni", "distance_Å": 7.62, "neighbours": 4, "spins": "half opposed", "J_meV": 0.12}, {"pair": "Ni–Ni", "distance_Å": 8.13, "neighbours": 4, "spins": "75% opposed", "J_meV": -0.61}]}, "structure": {"origin_choice": 2, "cell": {"a": 5.413, "b": 14.255, "c": 24.309}, "sites": [["Fr", "16g", 0.125, 0.125, 0.3003], ["Ni", "8a", 0.125, 0.125, 0.125], ["V", "8b", 0.125, 0.125, 0.625], ["S", "32h", 0.1159, 0.2858, 0.8262]], "relaxed_in": "r²SCAN+rVV10", "starting_structure": "a guess, made by putting other elements into another crystal's structure, with its cell estimated from like compounds, by learned potentials and a fit to DFT's volumes"}, "ground_state": {"method": "r²SCAN+rVV10", "program": "dft", "energy_above_hull_meV_per_atom": 0, "magnetic_order": "antiferromagnetic"}, "notes_on_the_results": {"notes": ["They are fitted to E = −Σ J e·e over pairs of unit vectors, so a positive J favours parallel spins. There are 4 couplings, out to 8.1 Å, which take in those of longer bonds. The fit misses the energies by 0.01 meV per spin, where those energies span 3.0 meV per spin.", "All of one atom's couplings add up to: Ni +2.47 meV. In such a sum each counts as positive where it favours this order. In the model, parallel spins lie 3.0 meV per spin above this order, with the structure held.", "Cooled in UppASD, the model ends in a spiral or canted state, 0.36 meV per spin below this order. That gain is 22.4% of the cooled state's energy. In that state the Ni–Ni pairs at 7.62 Å that are parallel in this order have a mean cosine of −0.22, and the Ni–Ni pairs at 8.13 Å that are parallel in this order have a mean cosine of −0.90.", "In a classical Monte Carlo (UppASD) the cooled state orders at 7.7 K, against 12 K in mean field. Since that state isn't the collinear order that was calculated, neither of its temperatures is given as a value."]}, "run_times": {"this_property": ["r²SCAN+rVV10 single point, 11 runs (spin-polarised): from 72 s (16 atoms, 40 k-points) to 11 min (32 atoms, 24 k-points) on 16 vCPUs (Intel Xeon), summing to 38 min.", "UppASD, classical Heisenberg Monte Carlo temperature scan with the model's ground state (4 spins and 28 couplings per cell, supercells of some thousands of spins): 49 s on 16 vCPUs (AMD EPYC).", "Together these used 10 vCPU-hours."]}}